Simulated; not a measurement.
{"formula": "Y2CuZn", "space_group": "Fm-3m", "property": "Bader charges", "method": {"name": "r²SCAN, with Bader's analysis of the density", "program": "our DFT code", "known_error": "In our tests on over 100 crystals, our DFT code's and VASP's mean charges of an element differed by 0.01 e in the median, and by about 0.3 e at most, in perchlorates, where our DFT code's match a calculation with all the electrons."}, "notes": ["A Bader charge is not an oxidation state: in a salt it's usually smaller, and in an alloy it also counts how the atoms share the space.", "Our own script averages the atoms' charges, and gives any maximum of the density on a bond between two like atoms of a non-metal or metalloid to those atoms.", "Electrons between the atoms, as in an electride, count as an atom's unless the density has a maximum there."], "values": {"mean_charges_e": {"Y": 1.5, "Cu": -1.52, "Zn": -1.49}, "mean_basin_volumes_Å3": {"Y": 17.1, "Cu": 25.9, "Zn": 26.8}}, "structure": {"cell": {"a": 7.032}, "sites": [["Y", "8c", 0.25, 0.25, 0.25], ["Cu", "4a", 0, 0, 0], ["Zn", "4b", 0.5, 0.5, 0.5]], "relaxed_in": "r²SCAN", "starting_structure": "a calculated one from the Materials Project"}, "ground_state": {"method": "r²SCAN", "program": "our DFT code", "energy_above_hull_meV_per_atom": 23, "magnetic_order": "none"}, "notes_on_the_results": {"notes": ["The remaining notes are on the crystal's structure and ground state.", "Another structure of this formula, one built by analogy with a form of Tb₂CuZn, in space group P4/mmm, lies 9 meV per atom below the crystal."]}, "run_times": {"this_property": ["Our DFT code, r²SCAN single point with Bader charges (4 atoms, 14×14×14 k-mesh): 9 s on 4 vCPUs (AMD EPYC)."]}}